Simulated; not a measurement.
{"formula": "In2Se3", "space_group": "I4_1md", "property": "lattice thermal conductivity", "of": {"temperature_K": 600}, "method": {"name": "the phonons' Boltzmann equation with three-phonon, four-phonon and isotope scattering, and wave-like tunnelling between branches, on forces from r²SCAN+rVV10", "program": "The DFT code, phono3py 4.13 and FourPhonon 1.3, with our own scripts for the force constants", "known_error": "In our tests near 300 K, some in PBEsol, crystals that were too anharmonic for this method or had imaginary modes came out at 0.3 to 4 times the measured value."}, "notes": ["An element's sites are numbered in the order in which the structure lists them.", "Wavevectors q are in the reciprocal axes of the conventional cell.", "The remaining notes are on the crystal's structure and ground state.", "The gap in r²SCAN+rVV10 is typically 20 to 30% too narrow, by our tests."], "caution": "Some of these results are doubtful; see the notes after them.", "values": {"conductivity_W_per_m_K": null}, "structure": {"cell": {"a": 7.512, "c": 11.767}, "sites": [["In", "8b", 0, 0.2358, 0], ["Se", "4a", 0, 0, 0.616], ["Se", "8b", 0, 0.2417, 0.2204]], "relaxed_in": "r²SCAN+rVV10", "starting_structure": "a calculated one from the Alexandria database"}, "ground_state": {"method": "r²SCAN+rVV10", "program": "dft", "energy_above_hull_meV_per_atom": 46, "magnetic_order": "none"}, "notes_on_the_results": {"notes": ["The conductivity isn't settled, since at 600 K the calculated widths of its phonons are on average 10.5% of their frequencies, and we trust this perturbation theory only up to 8%. Without four-phonon scattering, whose calculated rates are unsure once they are so high, the mean width would be 2.8%. The fitted force constants give no imaginary phonon.", "The solution itself came to 0.46 W/(m K), as a mean over directions. That and the figures below may be far off, and count as no values. In our tests, crystals that were too anharmonic mostly came out at 0.4 to 0.9 times their measured conductivities, but CuI at 4 times. The force constants were fitted to the forces in 128 randomly displaced supercells, with Born charges found by perturbation theory with r²SCAN.", "By direction, the solution came to 0.49 W/(m K) in the plane of a and b, and 0.40 along c.", "The heat capacity is 1.23 MJ/(m³ K). In displacements as large as classical thermal motion's, the cubic forces are 29% of the harmonic ones. The strongest bonds set that figure, which says little of a loosely held atom. Over all the modes, most of which carry little heat, the phonons' widths are on average 10.5% of their frequencies, and would be 2.8% without four-phonon scattering. Four-phonon collisions make 47% of the scattering of those that carry the heat.", "Half of the heat is carried by phonons below 20 cm⁻¹, and nine tenths below 114, in a spectrum that reaches 253 and whose widest gap runs from 132 to 154. Half is carried by free paths of over 7.9 nm, in modes that hold 0.73% of the heat capacity. Half is carried by phonons that are faster than 1.3 km/s, and half by those that live longer than 5.4 ps. These medians follow whichever modes still carry the heat, so more scattering can raise them.", "By frequency, in steps of 20 cm⁻¹ from zero, the shares of the heat are 50, 18, 4, 4, 5, 12 and 3%, with 3% above 140. By branch, counted from the lowest at each wavevector, the first 6 carry 13, 37, 16, 2, 2 and 1%, and the other 24 together 29%.", "These are the 8 modes with the largest shares of the heat on this mesh of 810 wavevectors, each with its number of equivalent wavevectors, its frequency, speed and lifetime, and their joint share: branch 2 at q = (1/9, 0, 0), ×4, 8 cm⁻¹, 1.6 km/s, 99 ps, 8.9%; branch 2 at q = (1/9, 0, 1/5), ×8, 13 cm⁻¹, 1.8 km/s, 27 ps, 5.2%; branch 3 at q = (0, 0, 1/5), ×2, 15 cm⁻¹, 2.5 km/s, 32 ps, 4.1%; branch 2 at q = (1/9, 1/9, 0), ×4, 13 cm⁻¹, 1.8 km/s, 36 ps, 3.2%; branch 3 at q = (1/9, 0, 1/5), ×8, 19 cm⁻¹, 2.4 km/s, 9.3 ps, 3.2%; branch 3 at q = (1/9, 0, 0), ×4, 15 cm⁻¹, 2.9 km/s, 11 ps, 3.0%; branch 2 at q = (2/9, 0, 0), ×4, 16 cm⁻¹, 1.6 km/s, 33 ps, 2.0%; branch 2 at q = (1/9, 1/9, 1/5), ×8, 16 cm⁻¹, 1.6 km/s, 13 ps, 1.9%. The modes nearest Γ also stand for the longer waves that the mesh misses, so their shares, and those of the lowest frequencies, depend on the mesh. The four-phonon rates are sampled at random, so the lifetime and share of a mode that is scattered mostly that way can be far off.", "It would be 108% higher without four-phonon scattering, the same with one isotope of each element, and the same by relaxation times. The rise without four-phonon scattering is more than those collisions' share suggests, partly since it rests on modes with little other scattering, which are sampled coarsely. Tunnelling between modes gives 30% of it, or 0.14 W/(m K), which is left out of the shares of the heat above. Our own correction for the longest sound waves, which phono3py's mesh samples poorly, gives 10% of the conductivity. In grains of 100 nm, whose walls scatter every phonon, it is 0.40 W/(m K), or 87% as much. That includes 0.14 W/(m K) of tunnelling, which was calculated again with the walls' scattering added to the modes' widths. Of the heat in those grains, tunnelling aside, half is carried below 25 cm⁻¹ and nine tenths below 117, and the lowest three branches carry 58%. With tunnelling, the conductivity within such a grain is 0.43 W/(m K) along a, 0.43 along b and 0.33 along c. Tunnelling isn't calculated again for the mean values without four-phonon scattering and with one isotope of each element, but is held at 0.14 W/(m K).", "By the fitted force constants, the lowest optical mode at Γ is 29 cm⁻¹, moving the atoms mostly perpendicular to c, with 61% of its kinetic energy on In and 39% on Se (39% on Se2); and the lowest mode of the waves that double the cell, at q = (1/2, 0, 1/2), is 12 cm⁻¹, moving the atoms mostly perpendicular to c, with 59% of its kinetic energy on Se (31% on Se2 and 28% on Se1) and 41% on In. Under 40 cm⁻¹ the fit can be off by tens of cm⁻¹, and can hide a weak instability. A mode can be low because its atoms are heavy, so these shares needn't show which atom is held most loosely.", "At 600 K its phonons are strongly damped. Heat then also shifts their frequencies, which is left out, and can change the value by a third or more.", "A separate calculation of its harmonic spectrum, by frozen waves, found no imaginary mode at its own wavevectors.", "The remaining notes are on the crystal's structure and ground state.", "The crystal lies 46 meV per atom above another structure of this formula, one built by analogy with a form of In₂S₃, in space group I4_1/amd.", "Another structure of this formula, a measured one (COD 2106380) in space group P6_1, lies 42 meV per atom below the crystal."]}, "run_times": {"this_property": ["Drawing of randomly displaced supercells: 1 s on 4 vCPUs (AMD EPYC).", "r²SCAN+rVV10 single point, 122 runs: from 7 s (30 atoms, 6 k-points) to 33 s (50 atoms, 12 k-points) on 16 vCPUs, summing to 33 min.", "r²SCAN+rVV10 single point, 10 runs (30 atoms, 4 k-points): 16 to 23 s each on 4 vCPUs (AMD EPYC), summing to 3.5 min.", "r²SCAN DFPT permittivity and Born charges with their ground state (10 atoms, 75 k-points, further k-points of its own for the field's response): 37 s on 16 vCPUs (AMD EPYC).", "phono3py and FourPhonon, phonon Boltzmann transport with three-phonon scattering and randomly sampled four-phonon processes, after a fit of force constants to given forces (10 atoms, 810 three-phonon q-points): 2.5 min on 16 vCPUs (Intel Xeon).", "Together these used 9.8 vCPU-hours."]}}